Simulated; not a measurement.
{"material": "amorphous Zr₅₇Hf₃₃Nb₁₀ oxide", "nominal_atomic_percent": {"Hf": 10.82, "Nb": 3.28, "O": 67.21, "Zr": 18.69}, "how_its_cells_were_made": "The learned potential PET-MAD-S 1.6 cooled 6 melts of about 99 atoms (starting temperature 4200 to 4500 K) at 92 to 99 K/ps, with its pressure corrected to DFT's, to 45% of their starting temperature, and then to 300 K in a few ps. VASP, in r²SCAN+rVV10 without spin, then relaxed each glass's atoms and volume at 0 K. Springs kept the hot anions from pairing. So fast a quench leaves more disorder than a real glass has, and the composition may really crystallise or unmix.", "cell": "Number 5 of 6. One cell's values scatter about the glass's.", "atoms_in_the_cell": {"Hf": 11, "Nb": 2, "O": 65, "Zr": 19}, "structure": {"method": "A learned potential's quench, last relaxed in r²SCAN+rVV10 by our DFT code.", "cubic_cell_side_angstrom": 10.601, "positions_angstrom": {"Hf": [[5.57, 6.91, 6.57], [3.08, 6.53, 2.22], [1.65, 3.22, 0.01], [0.05, 0.15, 3.08], [6.78, 2.0, 9.63], [8.76, 8.56, 5.38], [4.14, 1.17, 7.97], [6.54, 0.5, 5.04], [9.72, 0.38, 10.01], [9.42, 4.87, 9.12], [3.28, 0.98, 4.78]], "Nb": [[2.4, 0.05, 0.45], [9.71, 2.82, 3.96]], "O": [[1.82, 10.32, 4.22], [5.86, 4.48, 5.21], [2.53, 7.13, 0.4], [8.69, 4.31, 2.65], [8.76, 6.62, 4.55], [3.43, 7.99, 3.54], [3.63, 6.1, 5.99], [0.17, 4.5, 3.97], [6.88, 1.75, 3.55], [0.18, 1.04, 8.18], [5.97, 3.84, 10.44], [8.06, 3.33, 8.7], [5.82, 5.28, 7.66], [0.84, 2.0, 3.8], [10.21, 8.95, 3.93], [4.9, 6.15, 9.93], [3.44, 4.15, 0.48], [3.33, 4.79, 3.09], [0.4, 7.09, 5.81], [0.71, 1.45, 0.24], [10.04, 7.42, 1.09], [7.45, 7.68, 6.93], [8.82, 9.02, 9.61], [5.93, 7.04, 4.53], [8.26, 5.76, 10.43], [5.71, 0.26, 8.92], [4.83, 0.76, 6.15], [0.14, 6.45, 8.76], [9.25, 10.12, 1.4], [2.81, 5.36, 8.55], [4.96, 7.18, 1.61], [7.63, 10.05, 6.49], [10.16, 9.58, 6.7], [8.74, 5.24, 7.29], [0.51, 4.7, 0.86], [1.15, 4.74, 6.64], [4.11, 2.45, 3.67], [5.87, 1.6, 0.92], [8.19, 0.61, 8.62], [2.32, 8.05, 8.71], [1.21, 6.74, 3.02], [2.94, 10.57, 9.1], [5.43, 2.77, 8.1], [6.71, 9.58, 1.72], [2.88, 2.67, 8.87], [8.34, 4.06, 5.07], [2.32, 8.59, 6.3], [3.9, 9.55, 0.69], [9.41, 1.77, 2.44], [2.32, 0.79, 6.75], [7.53, 6.81, 2.15], [6.5, 8.11, 10.15], [5.07, 8.3, 7.94], [7.36, 1.93, 6.33], [7.28, 9.32, 4.18], [0.75, 9.63, 9.84], [8.35, 1.68, 0.23], [3.05, 2.92, 6.02], [9.22, 0.74, 4.68], [10.2, 2.7, 6.13], [1.39, 9.84, 1.77], [0.41, 3.58, 9.03], [4.8, 10.32, 3.95], [3.03, 1.73, 1.09], [5.93, 4.61, 2.32]], "Zr": [[1.43, 9.81, 7.71], [4.66, 3.04, 1.76], [1.32, 2.79, 7.29], [7.21, 5.35, 3.78], [10.14, 5.69, 2.26], [1.54, 8.3, 4.43], [6.39, 5.75, 0.63], [7.1, 9.23, 8.4], [3.89, 4.32, 4.91], [10.03, 5.32, 5.7], [0.79, 7.63, 10.2], [7.53, 0.86, 1.93], [2.0, 6.58, 7.24], [7.17, 3.84, 6.87], [9.21, 0.92, 6.77], [4.28, 8.05, 9.94], [4.39, 4.37, 9.08], [8.16, 8.37, 0.87], [5.51, 8.56, 3.15]]}}, "density": {"method": "The volume that VASP's r²SCAN+rVV10 gave after the learned potential's quench.", "known_error": "It was 4% from the measured density (root mean square) in 45 oxide glasses and dense films.", "g_per_cm3": 6.86}, "thermal_conductivity": {"method": "Calculated by the harmonic theory of Allen and Feldman, in r²SCAN+rVV10 without spin, by our plane-wave PAW DFT code. That relaxed the cell's atoms again at its volume, to 0.003 eV/Å, and found its force constants by perturbation theory, at 500 eV and Γ. They were interpolated to 4×4×4 wavevectors, with the long-ranged forces of the Born charges. A mode's diffusivity sums its couplings to the others by the heat flux, and we gave that sum's delta function a Gaussian's standard deviation of 1.2 meV, which is four spacings of the lower half of the modes. The modes have Bose–Einstein statistics, and the structure is frozen at every temperature. Anharmonicity, the long free paths of sound waves, any electrons' heat and a film's interfaces are left out.", "known_error": "It usually reads low, and it failed its check on films. For about 55 bulk oxide glasses at room temperature, it gave a median 0.8 of the measured value, and 0.65 to 1.1 for eight in ten. About a quarter of those were measured as diffusivities, which we multiplied by our own heat capacities. For 19 oxide and nitride films the median was 0.8 too, but that range was 0.5 to 1.6, and it predicted the changes between one laboratory's films no better than assuming none. In–Zn and In–Ga–Zn oxides read 0.45 to 0.75, and no oxide of Hf or Zr could be checked. Other temperatures are nearly unchecked, and the cold values can be much lower still, as Si₃N₄'s was at 100 K.", "at_300_k_w_per_m_k": 0.959, "along_x_y_and_z_at_300_k_w_per_m_k": [0.958, 0.98, 0.939], "by_temperature_w_per_m_k": {"100 K": 0.456, "150 K": 0.647, "200 K": 0.787, "250 K": 0.888, "300 K": 0.959, "400 K": 1.05, "500 K": 1.1, "600 K": 1.12}}, "dielectric_response": {"method": "Perturbation theory in r²SCAN+rVV10 by our DFT code, on a shifted 2×2×2 mesh, with the ions' part from the harmonic modes at Γ. One soft mode can dominate that part in a cell.", "known_error": "These weren't themselves checked against measurements. In 356 oxide cells both constants were a median 2% above those of a method in VASP, whose static constant erred by about 25% against measured oxides. That one was 1.6 to 1.8 times too high for five of nine films with much La or Zr, and only 0.4 to 0.6 of the four highest measured constants, those of Nb₂O₅, SrTa₂O₆, LaLuO₃ and a bismuth borate.", "electronic_dielectric_constant": 4.67, "static_dielectric_constant": 21.1, "mean_born_charges_e": {"Hf": 5.06, "Nb": 5.7, "O": -2.55, "Zr": 5.18}}, "run_times": ["r²SCAN+rVV10 relaxation, perturbation theory with a field and Allen–Feldman sums in our DFT code (97 atoms): 567 s on 16 vCPUs (AMD EPYC)."]}